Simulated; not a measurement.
{"material": "Ag₃Sn on AlN(0001)", "family": "contacts to nitride semiconductors", "design": {"semiconductor": "AlN", "face": "(0001)", "contact": "Ag3Sn"}, "name": "Ag₃Sn on AlN(0001)", "semiconductor": "AlN", "semiconductor_face": "(0001)", "contact": "Ag3Sn", "contact_structure": "relaxed from COD 9011118", "contact_space_group": "Pmmn", "spin": "none, so any magnetic order is left out", "terminating_element": null, "segregated_element": null, "method": "Periodic cells of alternating semiconductor and contact, each with two interfaces and its own orientation of the contact, which takes the strain. The learned potential PET-MAD chose each cell's endings and arrangement. Our DFT code then relaxed all but the semiconductor's middle in r²SCAN (PAW, 480 eV). A barrier joins r²SCAN's Fermi level to the bulk's HSE06 band edges through the electrostatic potential in that middle, with spin–orbit coupling in the valence edge. It is the named face's, and the interface energy is the mean of that face's and the opposite one's. The interface energy is against the bulk semiconductor and the strained contact, whose strain energy is the learned potential's, at the chemical potentials given, which are in the middle of any range that is left free, and against the pure element for any added atoms. That with no reservoir has each cell at the potentials that favour it least, of those that the two crystals allow. A relaxation has settled once its forces are under 0.12 eV/Å and the next step promises under 0.03 eV, or once they are under 0.35 eV/Å and two steps have gained under 0.03 eV.", "check_against_measurements": {"summary": "This method failed its comparison with measurements on such contacts. Against published electron barriers of 13 contacts on GaN and AlN, it was 1.16 eV off (root mean square), though studies of n-type and p-type layers differ by more than that among themselves. Within one study, the difference between two contacts was 1.00 eV off, which is worse than the 0.42 eV of predicting none. AlGaN₂, BN, most compounds and interface energies are unchecked. That comparison came before the search was made to favour stoichiometric faces, and a rerun of most of its cases was still worse than predicting none. The calculated gaps of GaN and AlN are 3.15 and 5.61 eV, against a measured 3.43 (Liu et al., MRS Proceedings) and 6.02 (Physical Review B 82, 075208, 2010). So these values are this method's, and aren't known to be a real contact's.", "properties": {}}, "notes": ["on this polar face the barrier is rough, as the potential's slope in the semiconductor's middle is followed in a straight line to the face", "every interface is clean and at 0 K; the search lets the outer 3 to 4 Å of each crystal mix, which for a reactive metal can take up most or all of the contact, as that may be only 11 Å thick", "the search is short and can miss the lowest arrangement, and the barriers have no image lowering or band bending", "the k-mesh is shifted to leave out the zone's centre, so states at a band's very edge aren't sampled; a negative barrier means that the Fermi level lies in the band, and its size is rough", "VASP supplied the band edges' small steps from the k-mesh to the true extrema, and the spin–orbit shift", "in choosing the cells, any more or less N than a stoichiometric face has was priced at whichever end of the semiconductor's range of chemical potentials favours it least", "the search could add or remove outer atoms, so the element that meets the contact needn't be the one that usually ends this face"], "electron_barrier_eV": 2.02, "hole_barrier_eV": 3.59, "hse06_band_gap_eV": 5.61, "interface_energy_J_per_m2": 2.0, "interface_energy_with_no_reservoir_J_per_m2": 2.01, "values_are": "means over the cells", "cells_without_a_result": 0, "barrier_standard_error_eV": 0.19, "barrier_standard_error_is": "from the 0.27 eV by which such a contact's cells usually scatter", "chemical_potentials_against_the_elements_eV": {"Al": -1.63, "N": -1.63, "Ag": -0.01, "Sn": -0.03}, "cells": [{"contact_face": "(100)", "contact_strains_percent": [3.2, 3.1], "area_angstrom2": 33.4, "formula": "Ag17Al36N36Sn7", "electron_barrier_eV": 2.13, "hole_barrier_eV": 3.48, "interface_energy_J_per_m2": 1.85, "rough_electron_barrier_at_the_opposite_face_eV": 3.37, "k_mesh": [6, 4, 1], "largest_force_eV_per_angstrom": 0.106, "relaxation_settled": true, "thickest_mixed_layer_angstrom": 0.0, "contact_atoms": 24, "contact_atoms_over_3.6_angstrom_from_the_semiconductors": 16, "structure_from_the_learned_potential": {"lattice_angstrom": [[0.0, 5.38, 0.0], [-6.212, 0.0, 0.0], [-1.454, -0.867, 36.878]], "species": ["Sn", "Ag", "Ag", "Ag", "Ag", "Ag", "Sn", "Sn", "N", "N", "N", "N", "Al", "Al", "Al", "Al", "N", "N", "N", "N", "Al", "Al", "Al", "Al", "N", "N", "N", "N", "Al", "Al", "Al", "Al", "N", "N", "N", "N", "Al", "Al", "Al", "Al", "N", "N", "N", "N", "Al", "Al", "Al", "Al", "N", "N", "N", "N", "Al", "Al", "Al", "Al", "N", "N", "N", "N", "Al", "Al", "Al", "Al", "N", "N", "N", "N", "Al", "Al", "Al", "Al", "N", "N", "N", "N", "Al", "Al", "Al", "Al", "Ag", "Ag", "Ag", "Sn", "Ag", "Ag", "Ag", "Sn", "Ag", "Ag", "Ag", "Sn", "Ag", "Ag", "Ag", "Sn"], "cartesian_positions_angstrom": [[-3.27, 1.693, -14.842], [-0.065, 1.895, -14.83], [-1.65, 4.538, -14.802], [-4.679, 4.372, -14.765], [-3.139, 5.35, -12.467], [-4.608, 2.662, -12.461], [-6.143, 0.01, -12.41], [-1.574, 2.716, -12.379], [-6.213, -0.002, -10.251], [-1.554, 2.688, -10.232], [-3.103, -0.004, -10.214], [-4.666, 2.686, -10.214], [-3.134, 1.774, -9.67], [-4.634, 4.465, -9.673], [-1.574, 4.497, -9.653], [-6.191, 1.802, -9.653], [-3.102, 1.795, -7.761], [-1.546, 4.478, -7.762], [-0.005, 1.787, -7.762], [-4.664, 4.486, -7.763], [-3.107, 0.0, -7.179], [-4.658, 2.691, -7.178], [-1.555, 2.686, -7.166], [-6.21, 5.376, -7.164], [-3.106, 5.378, -5.276], [-4.66, 2.688, -5.276], [0.0, -0.002, -5.268], [-1.552, 2.689, -5.27], [-4.657, 4.481, -4.682], [0.0, 1.792, -4.68], [-1.554, 4.483, -4.68], [-3.107, 1.792, -4.683], [-4.659, 4.483, -2.781], [0.0, 1.793, -2.781], [-1.553, 4.483, -2.781], [-3.106, 1.793, -2.781], [-3.106, 5.38, -2.193], [-4.659, 2.69, -2.193], [0.0, 0.0, -2.193], [-1.553, 2.69, -2.193], [-3.106, 5.38, -0.294], [-4.659, 2.69, -0.294], [0.0, 0.0, -0.294], [-1.553, 2.69, -0.294], [-4.659, 4.483, 0.294], [0.0, 1.793, 0.294], [-1.553, 4.483, 0.294], [-3.106, 1.793, 0.294], [-4.659, 4.483, 2.193], [0.0, 1.793, 2.193], [-1.553, 4.483, 2.193], [-3.106, 1.793, 2.193], [-3.106, 5.38, 2.781], [-4.659, 2.69, 2.781], [0.0, 0.0, 2.781], [-1.553, 2.69, 2.781], [-3.106, 5.38, 4.69], [-4.659, 2.691, 4.692], [0.0, 0.0, 4.691], [-1.553, 2.689, 4.691], [-4.659, 4.484, 5.264], [0.0, 1.793, 5.262], [-1.553, 4.484, 5.26], [-3.106, 1.794, 5.263], [-1.553, 4.485, 7.175], [-3.105, 1.794, 7.181], [0.001, 1.794, 7.18], [-4.658, 4.486, 7.182], [-1.552, 2.694, 7.734], [-4.658, 2.692, 7.735], [-0.003, 0.0, 7.74], [-3.102, 0.001, 7.74], [-1.552, 2.69, 9.66], [-0.006, 5.379, 9.67], [-4.658, 2.695, 9.669], [-3.101, 5.379, 9.67], [-0.003, 1.795, 10.25], [-3.103, 1.796, 10.251], [-4.66, 4.489, 10.25], [-1.554, 4.477, 10.298], [-3.04, 3.565, 12.701], [-0.075, 3.572, 12.705], [-1.561, 0.928, 12.718], [-4.666, 0.894, 12.765], [-4.656, 4.424, 15.057], [-0.003, 1.804, 15.078], [-3.116, 1.812, 15.076], [-1.56, 4.481, 15.1], [-0.005, 3.567, 17.383], [-3.1, 3.551, 17.42], [-1.581, 0.939, 17.425], [-4.653, 0.908, 17.427], [-6.229, 1.831, 19.692], [-3.128, 1.834, 19.793], [-4.672, 4.405, 19.688], [-1.516, 4.476, 19.786]]}, "structure_relaxed_in_r2scan": {"lattice_angstrom": [[0.0, 5.38, 0.0], [-6.212, 0.0, 0.0], [-1.483, -0.881, 36.649]], "species": ["Sn", "Ag", "Ag", "Ag", "Ag", "Ag", "Sn", "Sn", "N", "N", "N", "N", "Al", "Al", "Al", "Al", "N", "N", "N", "N", "Al", "Al", "Al", "Al", "N", "N", "N", "N", "Al", "Al", "Al", "Al", "N", "N", "N", "N", "Al", "Al", "Al", "Al", "N", "N", "N", "N", "Al", "Al", "Al", "Al", "N", "N", "N", "N", "Al", "Al", "Al", "Al", "N", "N", "N", "N", "Al", "Al", "Al", "Al", "N", "N", "N", "N", "Al", "Al", "Al", "Al", "N", "N", "N", "N", "Al", "Al", "Al", "Al", "Ag", "Ag", "Ag", "Sn", "Ag", "Ag", "Ag", "Sn", "Ag", "Ag", "Ag", "Sn", "Ag", "Ag", "Ag", "Sn"], "cartesian_positions_angstrom": [[-3.259, 1.647, -14.722], [0.003, 1.982, -14.78], [-1.588, 4.562, -14.73], [-4.644, 4.409, -14.71], [-3.11, 5.338, -12.419], [-4.628, 2.682, -12.419], [-6.124, 0.067, -12.409], [-1.582, 2.695, -12.388], [-6.211, -0.001, -10.248], [-1.558, 2.688, -10.233], [-3.104, -0.0, -10.18], [-4.666, 2.69, -10.185], [-3.133, 1.779, -9.665], [-4.638, 4.47, -9.668], [-1.571, 4.496, -9.66], [-6.196, 1.802, -9.655], [-3.103, 1.798, -7.751], [-1.545, 4.476, -7.758], [-0.009, 1.786, -7.756], [-4.667, 4.487, -7.753], [-3.106, 0.001, -7.183], [-4.661, 2.692, -7.18], [-1.555, 2.688, -7.164], [-6.212, 5.376, -7.163], [-3.105, 5.379, -5.273], [-4.661, 2.69, -5.272], [-0.001, 0.001, -5.263], [-1.553, 2.691, -5.264], [-4.658, 4.482, -4.686], [0.0, 1.794, -4.682], [-1.555, 4.484, -4.683], [-3.108, 1.792, -4.687], [-4.659, 4.483, -2.781], [0.0, 1.793, -2.781], [-1.553, 4.483, -2.781], [-3.106, 1.793, -2.781], [-3.106, 5.38, -2.193], [-4.659, 2.69, -2.193], [0.0, 0.0, -2.193], [-1.553, 2.69, -2.193], [-3.106, 5.38, -0.294], [-4.659, 2.69, -0.294], [0.0, 0.0, -0.294], [-1.553, 2.69, -0.294], [-4.659, 4.483, 0.294], [0.0, 1.793, 0.294], [-1.553, 4.483, 0.294], [-3.106, 1.793, 0.294], [-4.659, 4.483, 2.193], [0.0, 1.793, 2.193], [-1.553, 4.483, 2.193], [-3.106, 1.793, 2.193], [-3.106, 5.38, 2.781], [-4.659, 2.69, 2.781], [0.0, 0.0, 2.781], [-1.553, 2.69, 2.781], [-3.105, 5.382, 4.689], [-4.658, 2.693, 4.69], [0.001, 0.002, 4.688], [-1.552, 2.691, 4.689], [-4.658, 4.486, 5.269], [0.001, 1.794, 5.269], [-1.551, 4.484, 5.267], [-3.105, 1.795, 5.268], [-1.55, 4.484, 7.174], [-3.104, 1.797, 7.178], [0.002, 1.794, 7.18], [-4.657, 4.488, 7.179], [-1.55, 2.694, 7.754], [-4.657, 2.696, 7.752], [-0.002, -0.0, 7.761], [-3.099, 0.002, 7.756], [-1.549, 2.69, 9.668], [-0.002, 5.378, 9.676], [-4.658, 2.704, 9.668], [-3.096, 5.388, 9.666], [0.005, 1.795, 10.266], [-3.106, 1.801, 10.265], [-4.649, 4.501, 10.276], [-1.555, 4.48, 10.322], [-3.031, 3.524, 12.655], [-0.099, 3.485, 12.69], [-1.546, 0.832, 12.698], [-4.664, 0.94, 12.803], [-4.664, 4.376, 15.005], [-0.001, 1.79, 15.091], [-3.084, 1.835, 15.035], [-1.593, 4.541, 15.051], [-0.039, 3.605, 17.308], [-3.116, 3.525, 17.368], [-1.584, 1.001, 17.369], [-4.611, 0.849, 17.358], [-6.179, 1.864, 19.583], [-3.164, 1.828, 19.723], [-4.685, 4.37, 19.583], [-1.52, 4.548, 19.651]]}}, {"contact_face": "(010)", "contact_strains_percent": [3.2, -2.8], "area_angstrom2": 50.1, "formula": "Ag30Al54N54Sn10", "electron_barrier_eV": 1.92, "hole_barrier_eV": 3.69, "interface_energy_J_per_m2": 2.16, "rough_electron_barrier_at_the_opposite_face_eV": 4.13, "k_mesh": [6, 4, 1], "largest_force_eV_per_angstrom": 0.097, "relaxation_settled": true, "thickest_mixed_layer_angstrom": 0.0, "contact_atoms": 40, "contact_atoms_over_3.6_angstrom_from_the_semiconductors": 28, "structure_from_the_learned_potential": {"lattice_angstrom": [[0.0, 5.38, 0.0], [-9.318, 0.0, 0.0], [1.708, 0.815, 38.383]], "species": ["Ag", "Ag", "Ag", "Ag", "Ag", "Ag", "Sn", "Sn", "Ag", "Ag", "N", "N", "N", "N", "N", "N", "Al", "Al", "Al", "Al", "Al", "Al", "N", "N", "N", "N", "N", "N", "Al", "Al", "Al", "Al", "Al", "Al", "N", "N", "N", "N", "N", "N", "Al", "Al", "Al", "Al", "Al", "Al", "N", "N", "N", "N", "N", "N", "Al", "Al", "Al", "Al", "Al", "Al", "N", "N", "N", "N", "N", "N", "Al", "Al", "Al", "Al", "Al", "Al", "N", "N", "N", "N", "N", "N", "Al", "Al", "Al", "Al", "Al", "Al", "N", "N", "N", "N", "N", "N", "Al", "Al", "Al", "Al", "Al", "Al", "N", "N", "N", "N", "N", "N", "Al", "Al", "Al", "Al", "Al", "Al", "N", "N", "N", "N", "N", "N", "Al", "Al", "Al", "Al", "Al", "Al", "Ag", "Ag", "Ag", "Sn", "Sn", "Ag", "Ag", "Ag", "Ag", "Ag", "Ag", "Ag", "Sn", "Sn", "Ag", "Ag", "Ag", "Ag", "Sn", "Sn", "Ag", "Ag", "Ag", "Ag", "Ag", "Ag", "Ag", "Ag", "Sn", "Sn"], "cartesian_positions_angstrom": [[-7.166, 4.648, -14.634], [-2.076, 4.667, -14.615], [-4.637, 0.9, -14.597], [-9.27, 1.215, -14.684], [-4.663, 2.817, -12.483], [-0.016, 5.226, -12.401], [-1.662, 2.627, -12.435], [-7.656, 2.642, -12.436], [-6.143, 0.13, -12.32], [-3.181, 0.114, -12.319], [-7.765, 2.679, -10.273], [-1.556, 2.677, -10.273], [-0.001, 5.356, -10.194], [-4.66, 2.702, -10.208], [-6.212, 0.002, -10.145], [-3.108, 0.0, -10.144], [-9.318, 1.762, -9.68], [-7.764, 4.49, -9.665], [-1.556, 4.488, -9.664], [-4.66, 4.48, -9.655], [-6.187, 1.79, -9.656], [-3.133, 1.789, -9.656], [-9.317, 1.796, -7.774], [-1.55, 4.469, -7.754], [-7.768, 4.47, -7.754], [-6.218, 1.801, -7.748], [-3.101, 1.801, -7.748], [-4.659, 4.482, -7.735], [-6.214, -0.002, -7.183], [-3.104, 5.377, -7.183], [-9.318, 5.375, -7.185], [-7.767, 2.688, -7.164], [-1.551, 2.687, -7.164], [-4.659, 2.694, -7.169], [-6.215, 5.379, -5.272], [-7.768, 2.687, -5.265], [-3.104, 5.379, -5.272], [-4.659, 2.686, -5.264], [0.0, 0.002, -5.275], [-1.55, 2.687, -5.265], [-7.765, 4.483, -4.686], [-0.0, 1.79, -4.681], [-4.659, 4.483, -4.69], [-6.212, 1.79, -4.684], [-1.553, 4.484, -4.686], [-3.106, 1.79, -4.684], [-7.765, 4.483, -2.781], [0.0, 1.793, -2.781], [-4.659, 4.483, -2.781], [-6.212, 1.793, -2.781], [-1.553, 4.483, -2.781], [-3.106, 1.793, -2.781], [-6.212, 5.38, -2.193], [-7.765, 2.69, -2.193], [-3.106, 5.38, -2.193], [-4.659, 2.69, -2.193], [0.0, 0.0, -2.193], [-1.553, 2.69, -2.193], [-6.212, 5.38, -0.294], [-7.765, 2.69, -0.294], [-3.106, 5.38, -0.294], [-4.659, 2.69, -0.294], [0.0, 0.0, -0.294], [-1.553, 2.69, -0.294], [-7.765, 4.483, 0.294], [0.0, 1.793, 0.294], [-4.659, 4.483, 0.294], [-6.212, 1.793, 0.294], [-1.553, 4.483, 0.294], [-3.106, 1.793, 0.294], [-7.765, 4.483, 2.193], [0.0, 1.793, 2.193], [-4.659, 4.483, 2.193], [-6.212, 1.793, 2.193], [-1.553, 4.483, 2.193], [-3.106, 1.793, 2.193], [-6.212, 5.38, 2.781], [-7.765, 2.69, 2.781], [-3.106, 5.38, 2.781], [-4.659, 2.69, 2.781], [0.0, 0.0, 2.781], [-1.553, 2.69, 2.781], [-6.216, 5.382, 4.695], [-7.766, 2.69, 4.694], [-3.106, 5.379, 4.694], [-4.66, 2.689, 4.692], [0.003, 0.0, 4.696], [-1.551, 2.69, 4.69], [-7.765, 4.479, 5.268], [-0.0, 1.795, 5.266], [-4.663, 4.484, 5.254], [-6.215, 1.796, 5.265], [-1.55, 4.481, 5.259], [-3.104, 1.797, 5.257], [-4.662, 4.488, 7.168], [-1.55, 4.48, 7.177], [-3.102, 1.803, 7.174], [-9.319, 1.793, 7.189], [-7.763, 4.476, 7.194], [-6.216, 1.795, 7.19], [-3.106, 0.006, 7.701], [-9.317, 5.379, 7.734], [-6.21, 5.381, 7.732], [-4.657, 2.697, 7.725], [-1.551, 2.692, 7.749], [-7.772, 2.682, 7.764], [-3.11, 0.011, 9.613], [-9.315, 5.363, 9.661], [-6.206, 5.382, 9.668], [-4.65, 2.711, 9.65], [-1.556, 2.703, 9.7], [-7.78, 2.666, 9.714], [-1.57, 4.51, 10.222], [-7.756, 4.474, 10.241], [-4.644, 4.501, 10.217], [-6.191, 1.798, 10.254], [-3.116, 1.786, 10.245], [-0.024, 1.761, 10.337], [-1.707, 0.811, 12.531], [-4.663, 1.144, 12.601], [-8.256, 0.272, 12.647], [-6.524, 3.372, 12.873], [-3.153, 3.807, 12.986], [-0.137, 2.994, 13.133], [-5.26, 5.064, 14.877], [-2.967, 1.602, 14.931], [-0.591, 5.27, 14.977], [-7.486, 1.631, 14.944], [-0.584, 2.522, 16.232], [-5.232, 2.49, 16.344], [-7.604, 4.334, 16.303], [-2.903, 4.29, 16.341], [-0.596, 5.315, 17.914], [-5.239, 5.297, 17.843], [-7.583, 1.643, 17.862], [-2.905, 1.601, 17.859], [-0.601, 2.636, 19.294], [-5.233, 2.622, 19.317], [-7.567, 4.428, 19.349], [-2.926, 4.406, 19.46], [-7.585, 1.69, 20.798], [-2.915, 1.682, 20.828], [-0.646, 5.366, 20.888], [-5.198, 5.372, 20.868], [-0.645, 2.683, 22.273], [-5.185, 2.692, 22.27], [-7.579, 4.446, 22.245], [-2.909, 4.441, 22.835]]}, "structure_relaxed_in_r2scan": {"lattice_angstrom": [[0.0, 5.38, 0.0], [-9.318, 0.0, 0.0], [1.757, 0.868, 38.365]], "species": ["Ag", "Ag", "Ag", "Ag", "Ag", "Ag", "Sn", "Sn", "Ag", "Ag", "N", "N", "N", "N", "N", "N", "Al", "Al", "Al", "Al", "Al", "Al", "N", "N", "N", "N", "N", "N", "Al", "Al", "Al", "Al", "Al", "Al", "N", "N", "N", "N", "N", "N", "Al", "Al", "Al", "Al", "Al", "Al", "N", "N", "N", "N", "N", "N", "Al", "Al", "Al", "Al", "Al", "Al", "N", "N", "N", "N", "N", "N", "Al", "Al", "Al", "Al", "Al", "Al", "N", "N", "N", "N", "N", "N", "Al", "Al", "Al", "Al", "Al", "Al", "N", "N", "N", "N", "N", "N", "Al", "Al", "Al", "Al", "Al", "Al", "N", "N", "N", "N", "N", "N", "Al", "Al", "Al", "Al", "Al", "Al", "N", "N", "N", "N", "N", "N", "Al", "Al", "Al", "Al", "Al", "Al", "Ag", "Ag", "Ag", "Sn", "Sn", "Ag", "Ag", "Ag", "Ag", "Ag", "Ag", "Ag", "Sn", "Sn", "Ag", "Ag", "Ag", "Ag", "Sn", "Sn", "Ag", "Ag", "Ag", "Ag", "Ag", "Ag", "Ag", "Ag", "Sn", "Sn"], "cartesian_positions_angstrom": [[-7.246, 4.636, -14.63], [-2.047, 4.662, -14.627], [-4.65, 0.832, -14.596], [-9.295, 1.264, -14.65], [-4.649, 2.798, -12.465], [-0.002, 5.208, -12.4], [-1.649, 2.663, -12.406], [-7.645, 2.666, -12.407], [-6.164, 0.097, -12.329], [-3.145, 0.102, -12.325], [-7.763, 2.684, -10.26], [-1.553, 2.684, -10.259], [0.001, 5.362, -10.188], [-4.657, 2.703, -10.203], [-6.211, 0.005, -10.147], [-3.105, 0.005, -10.145], [-9.316, 1.766, -9.671], [-7.761, 4.496, -9.657], [-1.555, 4.495, -9.656], [-4.658, 4.484, -9.658], [-6.184, 1.792, -9.655], [-3.131, 1.791, -9.654], [-9.317, 1.796, -7.766], [-1.55, 4.472, -7.747], [-7.767, 4.472, -7.748], [-6.216, 1.802, -7.744], [-3.1, 1.802, -7.744], [-4.658, 4.484, -7.733], [-6.212, -0.001, -7.18], [-3.105, 5.379, -7.18], [-9.317, 5.375, -7.18], [-7.765, 2.689, -7.162], [-1.551, 2.689, -7.162], [-4.658, 2.696, -7.168], [-6.214, 5.381, -5.267], [-7.768, 2.689, -5.261], [-3.103, 5.38, -5.267], [-4.659, 2.688, -5.261], [0.0, 0.002, -5.27], [-1.549, 2.689, -5.26], [-7.765, 4.484, -4.688], [0.0, 1.791, -4.683], [-4.659, 4.484, -4.691], [-6.212, 1.792, -4.687], [-1.553, 4.484, -4.688], [-3.106, 1.792, -4.687], [-7.765, 4.483, -2.781], [0.0, 1.793, -2.781], [-4.659, 4.483, -2.781], [-6.212, 1.793, -2.781], [-1.553, 4.483, -2.781], [-3.106, 1.793, -2.781], [-6.212, 5.38, -2.193], [-7.765, 2.69, -2.193], [-3.106, 5.38, -2.193], [-4.659, 2.69, -2.193], [0.0, 0.0, -2.193], [-1.553, 2.69, -2.193], [-6.212, 5.38, -0.294], [-7.765, 2.69, -0.294], [-3.106, 5.38, -0.294], [-4.659, 2.69, -0.294], [0.0, 0.0, -0.294], [-1.553, 2.69, -0.294], [-7.765, 4.483, 0.294], [0.0, 1.793, 0.294], [-4.659, 4.483, 0.294], [-6.212, 1.793, 0.294], [-1.553, 4.483, 0.294], [-3.106, 1.793, 0.294], [-7.765, 4.483, 2.193], [0.0, 1.793, 2.193], [-4.659, 4.483, 2.193], [-6.212, 1.793, 2.193], [-1.553, 4.483, 2.193], [-3.106, 1.793, 2.193], [-6.212, 5.38, 2.781], [-7.765, 2.69, 2.781], [-3.106, 5.38, 2.781], [-4.659, 2.69, 2.781], [0.0, 0.0, 2.781], [-1.553, 2.69, 2.781], [-6.219, 5.386, 4.692], [-7.769, 2.694, 4.691], [-3.108, 5.384, 4.691], [-4.663, 2.694, 4.689], [-0.001, 0.005, 4.694], [-1.553, 2.694, 4.688], [-7.768, 4.484, 5.27], [-0.002, 1.798, 5.27], [-4.665, 4.489, 5.256], [-6.218, 1.8, 5.267], [-1.553, 4.485, 5.262], [-3.106, 1.802, 5.259], [-4.671, 4.498, 7.161], [-1.557, 4.488, 7.172], [-3.107, 1.81, 7.168], [-9.324, 1.8, 7.184], [-7.771, 4.482, 7.187], [-6.22, 1.808, 7.181], [-3.114, 0.013, 7.715], [-9.324, 5.386, 7.749], [-6.22, 5.394, 7.743], [-4.661, 2.708, 7.739], [-1.556, 2.699, 7.763], [-7.775, 2.689, 7.78], [-3.122, 0.018, 9.614], [-9.331, 5.375, 9.661], [-6.226, 5.404, 9.657], [-4.649, 2.734, 9.65], [-1.563, 2.711, 9.692], [-7.783, 2.676, 9.712], [-1.584, 4.515, 10.233], [-7.765, 4.486, 10.257], [-4.667, 4.526, 10.231], [-6.18, 1.82, 10.29], [-3.125, 1.796, 10.267], [-0.031, 1.777, 10.339], [-1.74, 0.794, 12.532], [-4.7, 0.996, 12.543], [-8.261, 0.193, 12.659], [-6.457, 3.364, 12.866], [-3.013, 3.683, 13.011], [-0.02, 2.878, 13.103], [-5.237, 5.012, 14.887], [-3.002, 1.455, 14.964], [-0.576, 5.162, 14.944], [-7.43, 1.536, 14.939], [-0.569, 2.409, 16.174], [-5.22, 2.446, 16.391], [-7.589, 4.236, 16.257], [-2.878, 4.155, 16.26], [-0.599, 5.307, 17.915], [-5.216, 5.271, 17.83], [-7.576, 1.583, 17.85], [-2.892, 1.552, 17.867], [-0.59, 2.637, 19.276], [-5.221, 2.629, 19.341], [-7.556, 4.401, 19.306], [-2.916, 4.418, 19.463], [-7.575, 1.695, 20.806], [-2.89, 1.743, 20.814], [-0.66, 5.422, 20.897], [-5.16, 5.436, 20.866], [-0.624, 2.75, 22.259], [-5.154, 2.757, 22.258], [-7.551, 4.456, 22.159], [-2.89, 4.413, 22.967]]}}], "run_times": ["structure search with the learned potential PET-MAD, 2 runs (96 to 148 atoms): 450 to 808 s each on 16 vCPUs (AMD EPYC).", "r²SCAN relaxation in our DFT code, 2 runs (96 to 148 atoms): 150 to 439 s each on 16 vCPUs (AMD EPYC).", "r²SCAN single point in our DFT code (96 atoms): 215 s on 16 vCPUs (AMD EPYC).", "r²SCAN single point in our DFT code (148 atoms): 340 s on 16 vCPUs (AMD EPYC)."]}